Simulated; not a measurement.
{"formula": "CaRh2Ge2", "space_group": "P4/nmm", "property": "orbital make-up of the electronic states", "method": {"name": "r²SCAN, with Löwdin's projections of the states", "program": "our DFT code", "known_error": "In our tests on 61 crystals, our DFT code and VASP agreed within 0.05 eV on a centre and 1 point on a share nine times in ten, but another choice of orbitals often changes a share by 10 to 60% of itself, and typically moves a centre by 0.1 eV, or by 0.3 for an early metal's d and 0.7 for a metal's p."}, "notes": ["Our DFT code projects the states on free atoms' orbitals, made orthogonal by Löwdin's method, and our own script averages over energy, so counts and shares are approximate.", "A shell's centre is the mean energy of the middle 80% of its filled states, over all its element's atoms, and its marks are the means around their 10% and 90% points. Its count includes its share of the bonds, so a formally empty shell has one too.", "Energies are from the Fermi level, and states are counted down to −12 eV, or −17 for Ge 4s and Ge 4p. A shell may have gaps between its marks, so its centre is a mean and needn't be a level. Weight in a distant band can pull a mark far out, and the centre too.", "Densities of states are of both spins, and are converged to about 5%, except beside narrow peaks and in dips. Those at the Fermi level are averaged over about 0.1 eV, so beside a steep edge they take in its tail.", "The rest of the states lies in shells that aren't named, such as most elements' outer s, or in no orbital, as between the atoms. Most metals' empty p shells aren't projected on, so their neighbours' counts and shares take in part of that weight.", "The empty d shell of Ca is projected on for the shares, and not for the counts.", "The d shell of Ca is wide enough to take in part of the neighbours' states, so its weight at the Fermi level can be too high."], "caution": "The crystal's structure or ground state is in some doubt; see the notes after the results.", "values": {"filled_shells": {"Rh 4d": {"electrons_per_atom": 8.5, "centre_eV": -2.88, "lower_mark_eV": -4.9, "upper_mark_eV": -1.3}, "Ge 4s": {"electrons_per_atom": 1.5, "centre_eV": -9.26, "lower_mark_eV": -10.7, "upper_mark_eV": -4.3}, "Ge 4p": {"electrons_per_atom": 2.9, "centre_eV": -3.64, "lower_mark_eV": -5.9, "upper_mark_eV": -0.7}}, "states_at_the_fermi_level_per_eV_per_atom": 0.43, "mean_states_per_eV_per_atom_in_ranges_from_the_fermi_level": {"−1.5 to 0 eV": 0.45, "−0.3 to 0 eV": 0.44, "0 to 0.3 eV": 0.46, "0 to 1.5 eV": 0.48}, "shares_at_the_fermi_level_percent": {"Rh 4d": 38, "Ge 4p": 37, "Ca 3d": 15, "Ge 4s": 4, "the rest": 7}, "states_at_the_fermi_level_per_eV_per_atom_of_its_element": {"Ca 3d": 0.32, "Rh 4d": 0.42, "Ge 4s": 0.04, "Ge 4p": 0.4}}, "structure": {"origin_choice": 2, "cell": {"a": 4.206, "c": 10.067}, "sites": [["Ca", "2c", 0.25, 0.25, 0.2504], ["Rh", "2a", 0.75, 0.25, 0], ["Rh", "2c", 0.25, 0.25, 0.6289], ["Ge", "2b", 0.75, 0.25, 0.5], ["Ge", "2c", 0.25, 0.25, 0.8733]], "relaxed_in": "r²SCAN", "starting_structure": "a calculated one from the Alexandria database"}, "ground_state": {"method": "r²SCAN", "program": "our DFT code", "energy_above_hull_meV_per_atom": 75, "magnetic_order": "none"}, "notes_on_the_results": {"notes": ["Within 1.5 eV of the Fermi level the density of states, per eV and atom and averaged over about 0.1 eV, is highest (0.58) at the lower end of that range. Within 1.5 eV of the Fermi level it is lowest (0.40) at −0.40 eV.", "The remaining notes are on the crystal's structure and ground state.", "The crystal lies 75 meV per atom above another structure of this formula, one from the Materials Project in space group I4/mmm."]}, "run_times": {"this_property": ["Our DFT code, r²SCAN single point with density of states, 2 runs (10 atoms, 324 k-points, 1,792-point k-mesh for the density of states): 28 to 29 s each on 16 vCPUs (Intel Xeon).", "Of these, the runs added for the analysis of the shells (methods run: r²SCAN) used 7.5 vCPU-minutes.", "Of these, the runs added for the analysis of the Fermi level (methods run: r²SCAN) used 7.7 vCPU-minutes.", "A calculation may also rest on runs that weren't added for it."]}}